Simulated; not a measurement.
{"material": "amorphous C₄₉H₄₀Si₁₁ at 1.890 g/cm³", "family": "covalent amorphous films", "design": {"base": "C", "second": "H", "second_percent": 40, "third": "Si", "third_percent": 11, "fourth": null, "fourth_percent": 0, "packing": 80}, "nominal_atomic_percent": {"C": 49.0, "H": 40.0, "Si": 11.0}, "method": "One cell of this glass, which learned potentials quenched from the melt and DFT then relaxed. One cell's values scatter about the glass's. Springs hindered gas molecules from forming while it was hot, and where there is Si they also hinder any O from bonding to C or H. The density is an input. So fast a quench leaves far more dangling bonds than a real film has, and the composition may really crystallise or unmix. VASP then calculated the cells in r²SCAN+rVV10 at one k-point, without spin. A cell counts as relaxed if no force is over 0.15 eV/Å. A learned potential proposes how the ions follow a strain or a field, and directions in which it slides are pinned. That can leave one cell's modulus a fifth too high. The moduli are Voigt's averages, an upper bound. Neighbours are counted within 0.4 Å of the sum of their covalent radii but not across four-membered rings, and their means are over the atoms other than hydrogen. The mean bond length averages each kind of bond's median, and leaves out bonds to hydrogen. The formation energy is from the elements' crystals and molecules, whose runs had their own cutoff and k-meshes, with no correction. The electrons' responses are plain r²SCAN's. The spectrum is of independent electrons on a finer mesh, with the empty bands raised by HSE06's shift. The index is at 633 nm, from ε∞ in a finite field, with that spectrum's dispersion. A defect's absorption can pull a cell's index below √ε∞.", "check_against_measurements": {"summary": "Against measurements on deposited films, at their measured densities, this method's mean error, and its root-mean-square error in a change, were: Young's modulus 15% high and 31% (9 cases, and 4 with no value); index 31% high and 76% (10 cases, and 7 with no value); dielectric constant κ 4% low and 23% (13 cases, and 1 with no value). Over amorphous materials of all sorts, they were 1% high and 2% for 50 bond lengths, and 1% high and 13% for 53 coordination numbers. The index did no better than predicting no change. No formation energy or thermal conductivity was compared.", "properties": {"Young's modulus": {"bar": "missed, with an error in a change of 31%, against a bar of 22% and 143% for predicting no change", "least_change_taken_as_resolved": "37%"}, "dielectric constant κ": {"bar": "missed, with an error in a change of 23%, against a bar of 15% and 40% for predicting no change", "least_change_taken_as_resolved": "27%"}, "mean bond length": {"bar": "missed, with an error in a change of 2.7% among films, against a bar of 2% and 22% for predicting no change", "least_change_taken_as_resolved": "4%"}, "mean coordination number": {"bar": "missed, with an error in a change of 13% (15% among films), against a bar of 10% and 69% for predicting no change", "least_change_taken_as_resolved": "17%"}}, "failed": {"refractive index": "an error in a change of 76%, against a bar of 3.5% and 18% for predicting no change"}}, "atoms_in_the_cell": {"C": 68, "H": 56, "Si": 15}, "density_g_per_cm3": 1.89, "youngs_modulus_gpa": 117.33, "mean_coordination": 3.59, "mean_bond_length_angstrom": 1.682, "formation_energy_ev_per_atom": 0.165, "pressure_gpa": 2.438, "bulk_modulus_gpa": 81.109, "shear_modulus_gpa": 46.6, "hse06_gap_between_levels_at_gamma_ev": 0.253, "failures": ["It gave no response to a field. Its gap in r²SCAN is under 0.25 eV, which is too narrow for a finite field."], "structure_from_the_learned_potential": {"cubic_cell_side_angstrom": 10.438, "positions_angstrom": {"C": [[1.913, 0.805, 6.965], [1.329, 3.377, 6.832], [8.634, 6.676, 1.94], [7.139, 7.689, 3.666], [9.9, 3.547, 3.074], [5.097, 9.034, 3.266], [4.868, 5.213, 0.369], [6.253, 8.283, 2.811], [7.087, 10.084, 8.956], [6.488, 6.84, 9.776], [5.436, 1.609, 5.496], [6.156, 3.602, 1.758], [7.25, 4.628, 10.246], [0.409, 4.448, 6.163], [0.968, 1.908, 6.442], [2.672, 7.461, 8.335], [4.897, 4.153, 1.282], [6.283, 2.953, 3.024], [6.152, 8.976, 8.596], [7.057, 2.139, 8.298], [5.087, 9.491, 7.736], [9.421, 9.57, 5.791], [6.439, 0.872, 8.338], [7.565, 2.451, 3.404], [3.392, 5.17, 2.97], [3.211, 0.555, 6.163], [8.229, 4.626, 9.24], [0.843, 9.998, 2.882], [1.488, 2.041, 2.722], [9.032, 10.392, 2.504], [10.049, 9.397, 2.6], [9.588, 1.19, 2.598], [2.126, 6.922, 9.673], [3.812, 0.886, 0.936], [6.914, 5.067, 7.255], [0.958, 3.423, 2.659], [1.36, 2.722, 10.142], [9.391, 2.868, 0.096], [3.061, 6.395, 7.31], [6.36, 5.828, 6.124], [6.133, 5.596, 10.252], [0.598, 0.995, 2.829], [10.097, 8.365, 9.118], [5.704, 7.834, 9.253], [8.187, 6.859, 3.298], [0.129, 2.058, 0.054], [0.925, 5.316, 5.0], [8.536, 2.324, 8.245], [3.187, 3.453, 5.067], [1.574, 6.705, 5.171], [10.069, 7.032, 8.3], [6.774, 1.288, 5.467], [3.631, 3.853, 1.981], [8.491, 2.983, 1.126], [2.954, 6.816, 5.839], [7.296, 3.728, 0.915], [3.027, 6.556, 2.312], [7.217, 10.18, 0.026], [8.046, 5.469, 8.02], [9.168, 3.458, 9.172], [2.038, 9.185, 3.306], [4.537, 1.206, 6.638], [8.859, 2.513, 2.515], [2.815, 3.424, 6.382], [0.032, 0.622, 10.295], [8.815, 6.546, 7.674], [7.746, 1.72, 4.568], [5.286, 0.47, 7.655]], "H": [[6.158, 6.871, 6.395], [0.583, 0.367, 9.385], [9.936, 3.936, 5.837], [6.241, 10.052, 0.487], [2.438, 5.512, 7.464], [0.309, 7.221, 7.461], [3.36, 9.916, 6.093], [8.759, 2.611, 7.211], [8.737, 6.369, 4.091], [10.157, 10.091, 5.186], [9.87, 3.378, 4.149], [4.969, 8.962, 4.35], [8.083, 9.942, 8.519], [0.501, 0.068, 0.678], [8.53, 9.412, 5.192], [1.931, 8.136, 7.889], [3.664, 6.221, 5.268], [1.343, 10.312, 6.951], [7.55, 6.989, 9.644], [5.144, 10.109, 3.036], [9.536, 4.553, 2.909], [4.3, 5.236, 3.571], [6.982, 7.856, 4.721], [8.892, 5.663, 1.645], [4.872, 0.657, 1.076], [10.325, 5.687, 0.213], [3.294, 7.853, 5.745], [3.029, 0.891, 5.143], [0.026, 5.529, 4.42], [3.821, 1.545, 0.064], [9.174, 10.158, 6.674], [0.031, 5.14, 6.916], [7.049, 5.835, 5.278], [0.875, 7.391, 5.665], [10.397, 1.678, 6.775], [2.127, 2.011, 9.859], [7.958, 7.085, 1.196], [7.611, 0.708, 0.329], [0.951, 1.843, 5.348], [5.436, 5.375, 5.765], [9.447, 0.287, 10.236], [7.981, 10.186, 2.402], [3.541, 2.551, 8.861], [4.931, 8.974, 6.779], [2.154, 0.974, 8.02], [9.072, 1.396, 8.433], [7.151, 0.636, 6.235], [9.822, 8.61, 6.101], [10.158, 9.212, 8.435], [8.508, 7.061, 6.766], [6.36, 8.131, 1.744], [7.859, 9.397, 0.423], [8.749, 1.37, 4.765], [2.425, 9.551, 4.26], [4.08, 6.055, 7.521], [9.166, 8.475, 9.672]], "Si": [[3.337, 1.956, 2.438], [3.558, 8.433, 2.336], [3.113, 9.591, 0.397], [3.069, 5.959, 0.501], [6.148, 3.588, 7.805], [4.079, 2.816, 7.526], [0.699, 3.735, 8.645], [1.58, 7.329, 3.361], [0.621, 5.87, 9.371], [1.08, 8.303, 0.033], [2.045, 4.325, 3.93], [4.739, 2.585, 4.152], [4.03, 8.541, 8.984], [10.24, 7.695, 1.987], [1.92, 3.989, 1.039]]}}, "structure_relaxed_by_dft": {"cubic_cell_side_angstrom": 10.438, "positions_angstrom": {"C": [[1.873, 0.785, 6.985], [1.301, 3.365, 6.8], [8.661, 6.698, 1.989], [7.154, 7.724, 3.715], [9.87, 3.538, 3.047], [5.104, 9.06, 3.246], [4.848, 5.188, 0.341], [6.296, 8.32, 2.828], [7.121, 10.099, 8.988], [6.512, 6.872, 9.893], [5.408, 1.518, 5.496], [6.133, 3.578, 1.76], [7.242, 4.615, 10.241], [0.372, 4.435, 6.136], [0.939, 1.893, 6.432], [2.672, 7.45, 8.29], [4.878, 4.142, 1.262], [6.242, 2.923, 3.016], [6.207, 8.965, 8.614], [7.011, 2.177, 8.375], [5.157, 9.46, 7.706], [9.434, 9.59, 5.811], [6.407, 0.88, 8.393], [7.535, 2.424, 3.408], [3.399, 5.162, 2.97], [3.185, 0.51, 6.213], [8.232, 4.668, 9.255], [0.851, 9.994, 2.887], [1.462, 2.04, 2.696], [9.032, 10.372, 2.506], [10.063, 9.385, 2.586], [9.572, 1.179, 2.622], [2.123, 6.92, 9.643], [3.797, 0.879, 0.899], [6.889, 5.099, 7.29], [0.927, 3.426, 2.614], [1.37, 2.74, 10.105], [9.39, 2.866, 0.092], [3.046, 6.368, 7.274], [6.375, 5.826, 6.109], [6.147, 5.613, 10.292], [0.583, 1.002, 2.858], [10.122, 8.407, 9.081], [5.732, 7.84, 9.269], [8.229, 6.914, 3.379], [0.128, 2.073, 0.057], [0.896, 5.303, 4.969], [8.494, 2.351, 8.266], [3.165, 3.408, 5.033], [1.555, 6.693, 5.144], [10.065, 7.064, 8.282], [6.756, 1.289, 5.513], [3.6, 3.834, 1.954], [8.453, 2.919, 1.098], [2.945, 6.795, 5.802], [7.262, 3.661, 0.884], [3.044, 6.565, 2.306], [7.25, 10.18, 0.057], [8.028, 5.527, 8.037], [9.172, 3.501, 9.17], [2.057, 9.18, 3.281], [4.506, 1.193, 6.671], [8.832, 2.494, 2.511], [2.788, 3.413, 6.347], [0.077, 0.623, 10.362], [8.793, 6.599, 7.659], [7.722, 1.721, 4.578], [5.288, 0.464, 7.692]], "H": [[6.205, 6.893, 6.316], [0.587, 0.375, 9.423], [9.891, 3.934, 5.81], [6.269, 10.039, 0.513], [2.403, 5.496, 7.431], [0.321, 7.217, 7.445], [3.347, 9.866, 6.198], [8.702, 2.647, 7.23], [8.844, 6.525, 4.188], [10.19, 10.102, 5.22], [9.853, 3.355, 4.125], [4.948, 9.006, 4.331], [8.118, 10.006, 8.535], [0.639, 0.11, 0.711], [8.561, 9.419, 5.185], [1.933, 8.132, 7.839], [3.657, 6.202, 5.226], [1.289, 10.296, 6.961], [7.58, 7.029, 9.793], [5.144, 10.137, 2.998], [9.491, 4.544, 2.894], [4.327, 5.213, 3.55], [6.965, 7.903, 4.769], [8.849, 5.663, 1.701], [4.862, 0.665, 1.071], [10.371, 5.623, 0.195], [3.292, 7.835, 5.715], [3.014, 0.793, 5.17], [0.003, 5.505, 4.374], [3.827, 1.549, 0.031], [9.153, 10.197, 6.672], [0.005, 5.137, 6.893], [7.076, 5.762, 5.258], [0.861, 7.383, 5.648], [10.362, 1.675, 6.772], [2.132, 2.027, 9.816], [7.94, 7.09, 1.277], [7.638, 0.71, 0.376], [0.925, 1.801, 5.338], [5.438, 5.389, 5.749], [9.507, 0.233, 10.341], [7.982, 10.156, 2.391], [3.531, 2.56, 8.86], [5.121, 8.99, 6.71], [2.095, 0.957, 8.047], [9.041, 1.42, 8.452], [7.168, 0.711, 6.331], [9.828, 8.637, 6.158], [10.204, 9.255, 8.397], [8.497, 7.098, 6.735], [6.448, 8.19, 1.76], [7.894, 9.386, 0.445], [8.733, 1.398, 4.798], [2.482, 9.546, 4.221], [4.066, 6.014, 7.484], [9.192, 8.538, 9.636]], "Si": [[3.317, 1.934, 2.413], [3.585, 8.426, 2.311], [3.153, 9.567, 0.346], [3.055, 5.964, 0.496], [6.114, 3.628, 7.866], [4.062, 2.822, 7.51], [0.684, 3.728, 8.621], [1.59, 7.326, 3.342], [0.615, 5.872, 9.33], [1.097, 8.309, 10.426], [2.04, 4.306, 3.911], [4.707, 2.506, 4.141], [4.064, 8.504, 8.905], [10.266, 7.686, 1.938], [1.915, 3.986, 1.007]]}}, "run_times": ["melt and quenches on learned NEPs in LAMMPS, and an anneal on PET-MAD-S 1.6, 6 runs (139 to 141 atoms): 4,845 to 12,437 s each on 4 vCPUs (AMD EPYC, Intel Xeon).", "r²SCAN+rVV10 relaxation in VASP, 6 runs (139 to 141 atoms): 434 to 1,498 s each on 16 vCPUs (AMD EPYC, Intel Xeon).", "r²SCAN response to a field in VASP, with no result, 3 runs: 53 to 103 s each on 16 vCPUs (AMD EPYC, Intel Xeon).", "r²SCAN+rVV10 elastic constants in VASP, 6 runs (139 to 141 atoms): 594 to 1,380 s each on 16 vCPUs (AMD EPYC, Intel Xeon).", "HSE06 levels in VASP, 4 runs (139 to 141 atoms): 76 to 690 s each on 16 vCPUs (AMD EPYC, Intel Xeon).", "r²SCAN optical spectrum in VASP, 4 runs (139 to 141 atoms): 520 to 1,083 s each on 16 vCPUs (AMD EPYC).", "r²SCAN response to a field in VASP (139 atoms): 2,112 s on 16 vCPUs (AMD EPYC).", "r²SCAN+rVV10 force constants in VASP (139 atoms): 774 s on 16 vCPUs (AMD EPYC)."]}